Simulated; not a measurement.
{"formula": "Fr2NaInBr6", "space_group": "Fm-3m", "property": "electric field gradients and quadrupole couplings", "method": {"name": "r²SCAN+rVV10", "program": "dft", "known_error": "In our tests on 74 crystals, 83 quadrupole couplings of various elements lay typically 10% from the measured ones, and within 25% four times in five, though small ones can be far off."}, "notes": ["The gradients are for atoms at rest. Vzz is the tensor's principal value of largest size. A coupling is the size of eQVzz/h, for the isotope's tabulated quadrupole moment Q (Stone, IAEA, INDC(NDS)-0833, 2021).", "Spin–orbit coupling is left out, which can move the gradients at and beside In. In our tests it moved some heavy elements' by next to nothing, and Bi's in Bi₂Se₃ by over half.", "The remaining notes are on the crystal's structure and ground state.", "Nearly all the compounds of Fr from which the hull is built are copies of like elements' compounds, so a missing competing phase is likelier than usual.", "The gap of a halide in r²SCAN+rVV10 is typically 25 to 35% too narrow, by our tests.", "With spin–orbit coupling a gap in r²SCAN+rVV10 is usually too narrow, so it needn't be nearer the real one than the gap without."], "values": {"sites": {"Fr": {"Vzz_1e21_V_per_m2": 0.0}, "Na": {"Vzz_1e21_V_per_m2": 0.0}, "In": {"Vzz_1e21_V_per_m2": 0.0}, "Br": {"Vzz_1e21_V_per_m2": 26.0, "asymmetry": 0.0, "Vzz_axis": "along ⟨100⟩ (along its bonds to In and Na)", "isotope": "79Br", "quadrupole_coupling_size_MHz": 194, "highest_NQR_line_MHz": 97.2}}}, "structure": {"cell": {"a": 11.105}, "sites": [["Fr", "8c", 0.25, 0.25, 0.25], ["Na", "4a", 0, 0, 0], ["In", "4b", 0.5, 0.5, 0.5], ["Br", "24e", 0.2588, 0, 0]], "relaxed_in": "r²SCAN+rVV10", "starting_structure": "a guess, made by putting other elements into another crystal's structure, with its cell estimated from like compounds, by learned potentials and a fit to DFT's volumes"}, "ground_state": {"method": "r²SCAN+rVV10", "program": "dft", "energy_above_hull_meV_per_atom": 0, "magnetic_order": "none"}, "notes_on_the_results": {"notes": ["Among the atoms of Br, Vzz lies along 3 different directions.", "By Löwdin's projections, Br's p orbital along the axis of Vzz holds 1.68 electrons, and the two across it 1.94 each on average. These counts move charge from anions to cations, so they compare only between sites with like neighbours, and to about 0.03 electron. In our tests such counts followed large changes of a gradient, but not always those of about 10%."]}, "run_times": {"this_property": ["r²SCAN+rVV10 single point with electric field gradients (10 atoms, 5×5×5 k-mesh): 30 s on 4 vCPUs (Intel Xeon).", "r²SCAN+rVV10 single point (10 atoms, 5×5×5 k-mesh): 35 s on 4 vCPUs (Intel Xeon).", "Together these used 4.3 vCPU-minutes."]}}